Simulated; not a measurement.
{"formula": "WO3", "space_group": "Cmcm", "property": "dielectric response", "method": {"name": "r²SCAN perturbation theory, at 0 K", "program": "dft", "known_error": "In our tests against measurements, in r²SCAN, electronic permittivities over 5, in transition metals' compounds, were typically 16% too high (12 crystals), and static ones over 40 were from 6 to 130% too high, the largest worst (8, mostly measured at room temperature)."}, "notes": ["The indices and the reflectance, at normal incidence, hold well below the gap and above the vibrations, and the polarisability is by Clausius and Mossotti's relation. A single permittivity is a mean over directions, and the single index and the reflectance follow from the mean electronic permittivity. The principal indices are listed lowest first, and the birefringence is their spread.", "Tensors have x along a and y in the plane of a and b, and a Born tensor is that of the atom at its site's listed position, with a row for each direction of the field. An element's sites are numbered in the structure's order.", "The listed frequencies are harmonic, at Γ and transverse, with each degenerate set given once. Stability away from Γ wasn't calculated.", "The values leave out spin–orbit coupling.", "The remaining notes are on the crystal's structure and ground state.", "The gap in r²SCAN is typically 20 to 30% too narrow, by our tests.", "With spin–orbit coupling a gap in r²SCAN is usually too narrow, so it needn't be nearer the real one than the gap without."], "structure": {"cell": {"a": 5.469, "b": 5.505, "c": 7.431}, "sites": [["W", "4c", 0, 0.0637, 0.25], ["O", "4a", 0, 0, 0], ["O", "8g", 0.2526, 0.7699, 0.25]], "relaxed_in": "r²SCAN", "starting_structure": "a calculated one from the Materials Project"}, "values": {"static_permittivity": 69.8, "electronic_permittivity": 5.1, "ionic_permittivity": 64.7, "refractive_index": 2.26, "principal_refractive_indices": [2.108, 2.221, 2.435], "birefringence": 0.327, "reflectance_below_the_gap": 0.149, "electronic_polarisability_Å3_per_formula_unit": 7.71, "static_permittivity_tensor": [[14.0, 0, 0], [0, 11.3, 0], [0, 0, 184]], "electronic_permittivity_tensor": [[4.93, 0, 0], [0, 4.44, 0], [0, 0, 5.93]], "born_charges_e": [{"site": "W", "mean": 8.65, "tensor": [[8.39, 0, 0], [0, 7.1, 0], [0, 0, 10.47]]}, {"site": "O1", "mean": -3.38, "tensor": [[-1.05, 0, 0], [0, -1.24, -0.65], [0, -1.46, -7.86]]}, {"site": "O2", "mean": -2.64, "tensor": [[-3.67, 2.43, 0], [2.16, -2.93, 0], [0, 0, -1.31]]}], "infrared_active_frequencies_cm-1": [113, 245, 282, 313, 323, 323, 609, 721, 797, 1008], "permittivity_that_each_adds": [57.6, 0.0, 0.35, 1.23, 0.03, 1.73, 1.8, 1.27, 0.71, 0.0], "other_optical_frequencies_cm-1": [73, 100, 244, 270, 281, 291, 315, 328, 424, 712, 797], "highest_polar_longitudinal_frequency_cm-1": 1013}, "measured": ["Measured on WO3 (P21/c): electronic permittivity 5 (300 K).", "Measured on WO3 (P21/c): refractive index 2.3.", "Measured on WO3 (P21/c): refractive index 2.5 (single crystal, 298 K, mean of principal indices, modified Chaulnes method).", "Measured on WO3 (P21/c): size of the birefringence 0.42 (single crystal, 298 K, maximum birefringence, modified Chaulnes method).", "Measured on WO3 (P21/c): static permittivity 300."], "ground_state": {"method": "r²SCAN", "program": "dft", "energy_above_hull_meV_per_atom": 0, "magnetic_order": "none"}, "notes_on_the_results": {"notes": ["Of the 64.7 that the ions add to the mean permittivity, 57.6 comes from the vibration at 113 cm⁻¹ (kinetic energy 80% O and 20% W). The polar vibrations' mean frequency, weighted by what each adds and taken over inverse squares, is 119 cm⁻¹.", "The lowest optical vibration's kinetic energy is 83% W and 17% O, and the highest one's 100% O.", "The structure's symmetry forbids piezoelectricity."]}, "run_times": {"this_property": ["r²SCAN DFPT Γ-point phonons, permittivity and Born charges with their ground state (8 atoms, 128 k-points, further k-points of its own for the field's response): 24 s on 16 vCPUs (AMD EPYC).", "r²SCAN DFPT Γ-point phonons with their ground state (8 atoms, 512 k-points): 24 s on 16 vCPUs (AMD EPYC).", "Together these used 13 vCPU-minutes."]}}